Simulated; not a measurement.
{"formula": "Cu6PS5Br", "space_group": "R3c", "property": "band gap", "method": {"name": "HSE06, without phonons or spin–orbit coupling, but for the values that name the coupling", "program": "dft", "known_error": "In our tests on 80 compounds of Cu or Ag, HSE06 missed the measured gap by 0.35 eV on average, and was usually too narrow."}, "notes": ["The remaining notes are on the crystal's structure and ground state.", "A measured crystal that otherwise matches it is reported with a distortion to a lower symmetry, which the calculated one lacks.", "r²SCAN binds monovalent Cu in halides too weakly against divalent Cu and the metal, by 0.3 to 0.5 eV for each Cu atom in our tests against measurement. So it makes the real CuCl, CuBr and CuI unstable, and halides with less Cu too stable."], "structure": {"cell": {"a": 6.803, "c": 33.612}, "sites": [["Cu", "18b", 0.0166, 0.3955, 0], ["Cu", "18b", 0.1651, 0.3654, 0.0743], ["P", "6a", 0, 0, 0.2458], ["S", "6a", 0, 0, 0.1843], ["S", "6a", 0, 0, 0.3666], ["S", "18b", 0.0054, 0.4864, 0.9337], ["Br", "6a", 0, 0, 0.4956]], "relaxed_in": "r²SCAN", "starting_structure": "a measured one from the Crystallography Open Database"}, "values": {"band_gap_eV": 1.96, "gap_type": "direct", "valence_top_at": "Γ", "conduction_bottom_at": "Γ", "least_direct_gap_eV": 1.96, "band_gap_with_spin_orbit_eV": 1.95}, "measured": ["Measured on Cu6PS5Br (F-43m): band gap 2.2 eV (powder, UV-vis-NIR diffuse reflectance)."], "ground_state": {"method": "r²SCAN", "program": "dft", "energy_above_hull_meV_per_atom": 13, "band_gap_eV": 1.09, "magnetic_order": "none"}, "notes_on_the_results": {"notes": ["The gap with spin–orbit coupling is HSE06's, less the 0.01 eV that the coupling takes from the gap in r²SCAN on this structure.", "The remaining notes are on the crystal's structure and ground state.", "The crystal's relaxation began in space group Cc with 26 atoms in the primitive cell, and ended within 0.03 Å of the higher symmetry of space group R3c."]}, "run_times": {"this_property": ["HSE06 single point (26 atoms, 32 k-points): 7.3 min on 32 vCPUs (Intel Xeon).", "r²SCAN+SOC single point with band energies (26 atoms, 24 k-points, with a search for the band edges): 27 min on 16 vCPUs (Intel Xeon).", "Together these used 11 vCPU-hours.", "Of these, the runs added for a study of the band edges with spin–orbit coupling used 7.2 vCPU-hours."]}}